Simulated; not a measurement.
{"formula": "Ba5CaMg3", "space_group": "P6_3/mcm", "property": "Bader charges", "method": {"name": "r²SCAN, with Bader's analysis of the density", "program": "our DFT code", "known_error": "In our tests on over 100 crystals, our DFT code's and VASP's mean charges of an element differed by 0.01 e in the median, and by about 0.3 e at most, in perchlorates, where our DFT code's match a calculation with all the electrons."}, "notes": ["Sites are numbered by element in the order of the structure's list, and are given only where an element's atoms differ by 0.05 e or more.", "A Bader charge is not an oxidation state: in a salt it's usually smaller, and in an alloy it also counts how the atoms share the space.", "Our own script averages the atoms' charges, and gives any maximum of the density on a bond between two like atoms of a non-metal or metalloid to those atoms."], "caution": "Some of these results are doubtful; see the notes after them.", "structure": {"cell": {"a": 10.991, "c": 8.021}, "sites": [["Ba", "4d", "1/3", "2/3", 0], ["Ba", "6g", 0.3245, 0, 0.25], ["Ca", "2b", 0, 0, 0], ["Mg", "6g", 0.6664, 0, 0.25]], "relaxed_in": "r²SCAN", "starting_structure": "a calculated one from the Alexandria database"}, "values": {"mean_charges_e": null}, "ground_state": {"method": "r²SCAN", "program": "our DFT code", "energy_above_hull_meV_per_atom": 59, "magnetic_order": "ferromagnetic"}, "notes_on_the_results": {"notes": ["A run for this analysis departs from the ground state's: a moment differs by 1.81 μB. So one of the two isn't converged, or they are in different states. For that reason its figures, which follow, don't count as the crystal's values.", "Bader charges, in e, as each element's mean: Ba +0.76, Ca +0.72 and Mg −1.50.", "Where an element's atoms differ, their charges by site are: Ba1 +0.69, Ba2 +0.76 to +0.81 and Mg −1.53 to −1.44.", "The atoms' regions have mean volumes, in Å³, of: Ba 40.5, Ca 31.9 and Mg 61.7.", "The remaining notes are on the crystal's structure and ground state.", "DFT often gives a metal weak moments that the real one lacks, so this one's may not be real.", "A distortion to a lower symmetry strains the crystal by up to 1.3% and shifts atoms by up to 0.10 Å, which is averaged out in the structure that is given."]}, "run_times": {"this_property": ["Our DFT code, r²SCAN single point with Bader charges (36 atoms, 60 k-points, spin-polarised): 29 min on 32 vCPUs (Intel Xeon)."]}}